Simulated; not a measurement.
{"formula": "Sr4RhNbO8", "space_group": "Cmmm", "property": "dielectric response", "method": {"name": "r²SCAN perturbation theory, at 0 K", "program": "dft", "known_error": "In our tests against measurements, in r²SCAN, electronic permittivities under 5, in transition metals' compounds, were typically 10% off (4 crystals), and static ones under 20 were 4% off (85, mostly measured at room temperature)."}, "notes": ["The indices and the reflectance, at normal incidence, hold well below the gap and above the vibrations, and the polarisability is by Clausius and Mossotti's relation. A single permittivity is a mean over directions, and the single index and the reflectance follow from the mean electronic permittivity. The principal indices are listed lowest first, and the birefringence is their spread.", "Tensors have x along a and y in the plane of a and b, and a Born tensor is that of the atom at its site's listed position, with a row for each direction of the field. An element's sites are numbered in the structure's order.", "The listed frequencies are harmonic, at Γ and transverse, with each degenerate set given once. Stability away from Γ wasn't calculated.", "The remaining notes are on the crystal's structure and ground state.", "In our tests on compounds of Rh, Ir, Pd, Pt or Au with oxygen or a halogen, the gap in r²SCAN was typically 30 to 50% narrower than HSE06's, which may itself be too wide."], "caution": "Some of these results are doubtful; see the notes after them.", "structure": {"cell": {"a": 5.567, "b": 12.711, "c": 5.559}, "sites": [["Sr", "4i", 0, 0.3524, 0], ["Sr", "4j", 0, 0.1453, 0.5], ["Rh", "2a", 0, 0, 0], ["Nb", "2c", 0.5, 0, 0.5], ["O", "4i", 0, 0.1641, 0], ["O", "4j", 0, 0.3395, 0.5], ["O", "8o", 0.2527, 0, 0.2535]], "relaxed_in": "r²SCAN", "starting_structure": "a guess, made by putting other elements into another crystal's structure, and relaxing or resizing it with learned potentials"}, "values": {"static_permittivity": 19.1, "electronic_permittivity": 4.97, "ionic_permittivity": 14.1, "refractive_index": 2.23, "principal_refractive_indices": [2.132, 2.276, 2.276], "birefringence": 0.144, "reflectance_below_the_gap": 0.145, "electronic_polarisability_Å3_per_formula_unit": 26.7, "static_permittivity_tensor": [[22.1, 0, 0], [0, 13.8, 0], [0, 0, 21.4]], "electronic_permittivity_tensor": [[5.18, 0, 0], [0, 4.55, 0], [0, 0, 5.18]], "born_charges_e": [{"site": "Sr1", "mean": 2.53, "tensor": [[2.38, 0, 0], [0, 2.81, 0], [0, 0, 2.38]]}, {"site": "Sr2", "mean": 2.52, "tensor": [[2.42, 0, 0], [0, 2.71, 0], [0, 0, 2.43]]}, {"site": "Rh", "mean": 1.96, "tensor": [[1.8, 0, 0], [0, 2.29, 0], [0, 0, 1.8]]}, {"site": "Nb", "mean": 7.65, "tensor": [[8.63, 0, 0], [0, 5.81, 0], [0, 0, 8.53]]}, {"site": "O1", "mean": -2.15, "tensor": [[-1.59, 0, 0], [0, -3.29, 0], [0, 0, -1.58]]}, {"site": "O2", "mean": -2.61, "tensor": [[-1.98, 0, 0], [0, -3.84, 0], [0, 0, -2.0]]}, {"site": "O3", "mean": -2.55, "tensor": [[-3.22, 0, -1.71], [0, -1.23, 0], [-1.74, 0, -3.2]]}], "infrared_active_frequencies_cm-1": [94, 109, 131, 135, 137, 185, 212, 230, 248, 249, 258, 356, 365, 369, 372, 398, 470, 490, 650, 652], "permittivity_that_each_adds": [0.13, 0.63, 3.85, 3.13, 0.16, 1.14, 0.0, 0.07, 0.26, 0.36, 0.19, 0.2, 0.0, 0.47, 0.59, 1.06, 0.67, 0.0, 0.61, 0.6], "other_optical_frequencies_cm-1": [60, 85, 92, 106, 110, 142, 165, 197, 203, 223, 231, 335, 375, 383, 431, 539, 573, 782, 861], "highest_polar_longitudinal_frequency_cm-1": 781}, "ground_state": {"method": "r²SCAN", "program": "dft", "energy_above_hull_meV_per_atom": 0, "magnetic_order": "none"}, "notes_on_the_results": {"notes": ["The k-mesh may be coarse for the vibrations. It wasn't refined further, since a small error in their forces would change the static permittivity by under 4%.", "Of the 14.1 that the ions add to the mean permittivity, 3.85 comes from the vibration at 131 cm⁻¹ (kinetic energy 52% Sr, 27% O and 16% Rh), 3.13 from that at 135 cm⁻¹ (60% Sr, 25% O and 13% Rh) and 1.14 from that at 185 cm⁻¹ (46% Sr, 31% Rh and 17% O). The lowest vibration that adds 0.1 or more is at 94 cm⁻¹ (88% Sr), and adds 0.13. The polar vibrations' mean frequency, weighted by what each adds and taken over inverse squares, is 162 cm⁻¹.", "The lowest optical vibration's kinetic energy is 54% O and 46% Sr, and the highest one's 100% O.", "The structure's symmetry forbids piezoelectricity."]}, "run_times": {"this_property": ["r²SCAN DFPT Γ-point phonons, permittivity and Born charges with their ground state (14 atoms, 96 k-points, further k-points of its own for the field's response): 1.9 min on 16 vCPUs (Intel Xeon)."]}}